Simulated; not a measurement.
{"formula": "Ca2InRhO6", "space_group": "P2_1/c", "property": "altermagnetism and spin splitting", "method": {"name": "r²SCAN", "program": "dft", "known_error": "Its classing of a given order agreed with a second analysis for all 137 antiferromagnets in our tests, so it is as sure as the calculated order and structure."}, "notes": ["The remaining notes are on the crystal's structure and ground state.", "r²SCAN can choose the wrong magnetic order, or give one to a crystal that really has none."], "caution": "The crystal's structure or ground state is in some doubt; see the notes after the results.", "structure": {"cell": {"a": 5.442, "b": 5.697, "c": 9.481, "beta": 124.3}, "sites": [["Ca", "4e", 0.2639, 0.0602, 0.7498], ["In", "2a", 0, 0, 0], ["Rh", "2d", 0.5, 0, 0.5], ["O", "4e", 0.1531, 0.045, 0.2602], ["O", "4e", 0.2625, 0.6842, 0.0491], ["O", "4e", 0.3771, 0.2102, 0.0616]], "relaxed_in": "r²SCAN", "starting_structure": "a calculated one from the Alexandria database"}, "values": {"is_altermagnet": false, "largest_spin_moment_within_a_sphere_μB": 0.92, "best_other_order_less_best_altermagnet_meV_per_magnetic_atom": -3.1}, "ground_state": {"method": "r²SCAN", "program": "dft", "energy_above_hull_meV_per_atom": 45, "magnetic_order": "antiferromagnetic"}, "notes_on_the_results": {"notes": ["In the calculated order, spins are opposed in all of the Rh–Rh pairs at 5.44 Å and in half at 5.53 Å. The real crystal's pattern can be another.", "It isn't an altermagnet, since a translation takes one spin's atoms to the other's, which makes the two spins' bands the same at every k-point. Of the orders that were searched, the best altermagnet lies 3.1 meV per Rh higher. That compares the best order of each sort on the structure and k-points of the search's rougher runs, and so leaves out what each gains by relaxing.", "The remaining notes are on the crystal's structure and ground state.", "Without a U, the gap in r²SCAN of a compound with moments on an open d shell can be several times too narrow.", "The ground state leaves out spin–orbit coupling, which is strong on Rh, and can change or remove the moments, and with them the order and any gap."]}}